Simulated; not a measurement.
{"formula": "Sc6FeCo", "space_group": "I4/mmm", "property": "relaxed structure and formation energy", "method": {"name": "r²SCAN", "program": "dft", "known_error": "On magnetic metals in our tests, it missed measured formation enthalpies by 0.08 eV per atom and volumes by 2% on average. Its competing phases and elements may have used any of our builds. Put on one zero, their energies agreed within 0.13 meV per atom in nine of ten, but about one magnetic run in fifty ended in another state."}, "notes": ["A learned potential took the relaxation's first steps, and DFT finished it. No distortion of lower symmetry was looked for, except any that an order of spins or orbitals brings, so the crystal may be unstable against one.", "The hull is built from a list of measured and predicted phases of these elements, in the same method. Most of those were relaxed by a learned potential and then loosely by DFT, which in a few left the potential's cell as it was.", "In our tests the cohesive energies of 22 transition metals missed by 0.4 eV per atom on average, and a compound carries its elements' errors in proportion.", "The states at the Fermi level are averaged over about 0.1 eV.", "A label such as Sc1 counts that element's sites, in the structure's order.", "The formation energy is relative to hcp Sc (ferromagnetic in r²SCAN, unlike the real metal; the moments lower that metal by about 40 meV per Sc atom), ferromagnetic bcc Fe and ferromagnetic fcc Co (lower in r²SCAN than its usual form).", "Our list of phases has no other structure of this formula, so none was compared.", "r²SCAN puts the magnetic metals Cr, Fe and Co too low in energy beside many of their compounds, so one that has been made can seem unstable, most of all where that element is among its competing phases. In our tests, the formation energies of CoSb, Co₂P, Zr₂Co, HfCo₂, FeGe, FeSi and Cr₃Si lay about 0.1 to 0.2 eV per atom above measured ones, but those of Pt's alloys with Cr or Fe (CrPt₃, FePt, FePt₃ and Fe₃Pt) lay about as far below.", "r²SCAN can give a metal moments that are too large, or that the real one lacks, and can choose the wrong order."], "structure": {"cell": {"a": 4.57, "c": 15.751}, "sites": [["Sc", "4e", 0, 0, 0.2483], ["Sc", "8g", 0, 0.5, 0.0943], ["Fe", "2a", 0, 0, 0], ["Co", "2b", 0, 0, 0.5]], "relaxed_in": "r²SCAN", "before_relaxation": {"source": "a calculated one from the Alexandria database", "space_group": "I4/mmm", "cell": {"a": 4.478, "c": 16.075}, "sites": [["Sc", "4e", 0, 0, 0.2472], ["Sc", "8g", 0, 0.5, 0.0934], ["Fe", "2a", 0, 0, 0], ["Co", "2b", 0, 0, 0.5]]}}, "values": {"formation_energy_eV_per_atom": -0.043, "energy_above_hull_meV_per_atom": 69, "cohesive_energy_eV_per_atom": 4.24, "band_gap_eV": 0.0, "states_at_fermi_level_per_eV_per_atom": 0.63, "unenhanced_sommerfeld_coefficient_mJ_per_K2_per_mol_of_atoms": 1.48, "density_g_per_cm3": 3.88, "volume_Å3_per_atom": 20.56, "magnetic_order": "ferromagnetic", "kind_of_order_is_decided_in_this_method": true, "net_moment_μB_per_formula_unit": 3.13, "dimensions_of_bonding": 3, "is_polar": false, "nearest_neighbours_Å": {"Sc–Co": 2.73, "Sc–Fe": 2.73, "Sc–Sc": 2.97}, "neighbours": {"Sc1": "12 Sc (4 at 3.23, 4 at 3.33 and 4 at 3.37 Å) [cuboctahedron]", "Sc2": "2 Fe at 2.73 Å, 2 Co at 2.73 Å and 9 Sc at 2.97 to 3.37 Å", "Fe": "8 Sc at 2.73 Å [cube]", "Co": "8 Sc at 2.73 Å [cube]"}, "shortest_distances_of_other_pairs_Å": {"Fe–Co": 3.23}, "lowest_mixture_of_other_formulas": [{"formula": "Sc", "share_of_atoms": 0.583}, {"formula": "Sc2Fe3Co", "space_group": "R-3m", "share_of_atoms": 0.25, "formation_energy_eV_per_atom": -0.25, "structure_is_from": "Alexandria"}, {"formula": "ScCo", "space_group": "Pm-3m", "share_of_atoms": 0.167, "formation_energy_eV_per_atom": -0.295, "structure_is_from": "the Materials Project"}], "energy_above_that_mixture_meV_per_atom": 69}, "run_times": {"relaxation_and_ground_state": ["The learned potential PET-OMat, first guess at the structure, which DFT may not use (8 atoms): 10 s on 4 vCPUs (AMD EPYC).", "r²SCAN single point, 10 runs: from 8 s (8 atoms, 243 k-points, light settings) to 65 s (16 atoms, 128 k-points, spin-polarised, light settings) on 4 vCPUs, summing to 3.4 min.", "r²SCAN single point, 9 runs (spin-polarised): from 26 s (16 atoms, 128 k-points, light settings) to 2.5 min (16 atoms, 144 k-points, light settings) on 16 vCPUs, summing to 7.8 min.", "r²SCAN relaxation, 5 runs (spin-polarised): from 15 s (8 atoms, 243 k-points, 6 steps) to 83 s (16 atoms, 120 k-points, 9 steps) on 16 vCPUs, summing to 4.2 min.", "r²SCAN single point, 4 runs (spin-polarised, light settings): from 25 s (8 atoms, 243 k-points) to 4.3 min (16 atoms, 128 k-points) on 4 vCPUs, summing to 5.9 min.", "r²SCAN single point (16 atoms, 128 k-points, spin-polarised, light settings): 17 s on 16 vCPUs (AMD EPYC).", "r²SCAN single point with band energies (8 atoms, 512 k-points, bands at 128 k-points, spin-polarised): 21 s on 16 vCPUs (AMD EPYC).", "r²SCAN single point with band energies, 5 runs (8 atoms, 512 k-points, spin-polarised): from 24 s (bands at 11 k-points) to 38 s (bands at 18 k-points) on 4 vCPUs, summing to 2.6 min.", "Together these used 4.2 vCPU-hours."]}}